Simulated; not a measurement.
{"property": "hyperfine couplings of a paramagnetic defect, as ESR and ENDOR would see them", "host": "monoclinic HfO₂", "formula": "HfO2", "defect": "C on a site of O next to Sr on a site of Hf", "symbol": "C_O–Sr_Hf", "charge": -1, "spin_S": "1/2", "lies_on": "site 2 of O's 2 kinds (3 Hf at a mean 2.08 Å in the crystal)", "method": "Every coupling is calculated by DFT, and not measured, in the plane-wave PAW program VASP 6.6.1 (a patched build), with the tensors as in Szász, Hornos, Marsman and Gali (Phys. Rev. B 88, 075202). Each is under its method's name: the screened hybrid HSE06; DD-PBE0, an unscreened hybrid with a share of 1/ε∞ = 0.22 of exact exchange (with ε∞ from r²SCAN in our DFT code); the meta-GGA r²SCAN; or the GGA PBEsol. With less exact exchange a trapped carrier tends to spread further. The cell has 144 sites, on r²SCAN's lattice from our DFT code, with the Γ point alone, a cutoff of 400 eV and the PAW files C, Hf_sv, O and Sr_sv_GW. The starting structure and the spin came from an earlier search over sites, shapes and spins, in r²SCAN and HSE06 in our DFT code. HSE06 relaxed it at that spin, aiming at forces under 0.05 eV/Å. Each method was then made self-consistent at that one structure and spin, from HSE06's orbitals. The contact term includes VASP's perturbative term for the core's polarisation at C and O, which VASP finds with a GGA's potential in every method. It leaves out the frozen core's polarisation at Hf and Sr. No quadrupole coupling is given for Hf, as the field gradient there depends too much on the PAW file or on spin–orbit coupling. The calculation is scalar-relativistic, with no spin–orbit coupling, and so has no g shift and no orbital term. It has no vibrations either. Nuclear spins, moments and abundances are from EasySpin's table, after Stone (IAEA INDC(NDS)-0658 and 0650).", "lab_check": "For nuclei other than transition-metal guests' own, the method passed its check against 73 measured couplings of 45 centres: HSE06's median error in a coupling's size was 7%, with 65 within 30%. DD-PBE0's was 7%, r²SCAN's 10% and PBEsol's 19%. HSE06's median error in 16 measured quadrupole couplings' sizes was 8%, and 58 of 71 centres had the point group of their source's model. Signs weren't checked, and many of the measured values were read from abstracts or from others' tables. Another 8 measured centres have no finished calculation.", "known_error": "In tests in HSE06 on a few centres, the largest coupling of the atom with the most spin changed by up to 7% in a cell twice as large (5 centres, in SiC, AlN, Si₃N₄ and HfO₂), by up to 3% with a higher cutoff and finer grids (9 centres), and by under 1% when relaxed further (10). In the first two of those tests, weaker couplings changed by up to 11% and 6%. All of those were at the Γ point. For five more centres in smaller cells of InGaZnO₄, In₂O₃ and ZnO, three of them at a mean-value point, the higher cutoff and finer grids changed none by over 4%. In narrower gaps the spin reaches further, and the errors are larger: for Se⁺ in Si, in PBEsol, 512 sites on a mesh changed the nearest Si's coupling by about 20%, and a weaker one by over a factor of two. Each PAW file was tested on a few small radicals or free ions, against all-electron X2C in PySCF in the same functional, with the coupling's operator by our own code. Each isotope below has VASP's error in a for the worst test with s-like spin, and for the worst with pure p or d spin, whose a comes from polarisation alone, where there was such a test. Those errors are percentages of the all-electron HSE06 value, and a positive one lies on the side away from zero. With p or d spin, much of r²SCAN's and PBEsol's difference from HSE06 in a is this error in the core's treatment, so b and the atoms' spins compare the functionals more fairly. The field gradients weren't tested in that way. Quadrupole couplings of B, Zn, Ga, Ge and In may be somewhat off. Searching 61 defects again, with three times the random moves, found a lower state at 7 of their 183 stable charges (4%).", "definitions": "Couplings are for H = S·A·I, with the state's whole spin S, and include the sign of the isotope's magnetic moment. The isotropic part a is the contact term. The axial part b is half of the dipolar principal value of largest size, so an axial tensor has a + 2b along its axis and a − b across it. At g = 2, 28.0 MHz splits a line by 1 mT. Vzz is the electric field gradient's principal value of largest size, and η is |Vxx − Vyy|/|Vzz|. In the methods other than HSE06, b and Vzz are from the principal values whose axes lie nearest to HSE06's. An atom's spin is the net spin, in electrons, of all the space that is nearer to it than to any other atom, so a vacancy's is shared among its neighbours. The parts by angular momentum are those within its PAW sphere, which misses much of a diffuse orbital and can take in some of a neighbour's. Places are in Å from the defect's middle. They and the axes are in the Cartesian frame of the primitive cell below. A small v is a vacancy.", "structure_in_HSE06": {"in_words": "One Sr lies on a 7-fold site of Hf, with 6 O at 2.27 to 2.48 Å and 1 C at 2.86 Å. One C lies 0.85 Å from a 3-fold site of O, with 1 O at 1.47 Å and 2 Hf at 2.15 to 2.25 Å. Those two atoms are 2.86 Å apart.", "atoms_as_element_x_y_z_spin": ["Sr -0.35 0.34 -1.34 0.00", "C 0.35 -0.34 1.34 0.72", "O 0.19 -0.88 2.70 0.07", "Hf -1.00 -2.00 1.17 0.03", "Hf 2.22 0.80 0.86 0.01", "O 1.63 1.40 -0.97 0.00", "O 0.84 -1.44 -2.13 0.01", "O -1.13 1.89 -2.94 0.00", "O -1.61 1.99 -0.12 0.01", "O -2.11 -0.98 -0.30 0.01", "O -1.58 -0.85 -3.14 0.00", "O 2.87 -0.76 2.20 0.01", "O 0.88 -2.99 1.49 0.03", "O 0.97 2.33 1.48 0.03", "O -2.38 -0.77 2.29 0.01"]}, "spin_on_all_atoms_by_element": {"HSE06": {"C": 0.72, "Hf": 0.07, "O": 0.21, "Sr": 0.0}, "DD-PBE0": {"C": 0.72, "Hf": 0.07, "O": 0.21, "Sr": 0.0}, "r²SCAN": {"C": 0.71, "Hf": 0.07, "O": 0.22, "Sr": 0.0}, "PBEsol": {"C": 0.66, "Hf": 0.1, "O": 0.24, "Sr": 0.0}}, "isotopes": {"¹³C": {"I": "1/2", "γ/2π_MHz/T": 10.708, "natural_abundance_percent": 1.07, "tests_on_radicals": {"with s-like spin": {"all_electron_a_in_HSE06_MHz": 288, "VASP's_error_percent": {"HSE06": 1, "r²SCAN": 9, "PBEsol": 5}}, "with pure p spin": {"all_electron_a_in_HSE06_MHz": 83.2, "VASP's_error_percent": {"HSE06": 5, "r²SCAN": 40, "PBEsol": 19}}, "VASP's_error_in_b_in_HSE06_percent": 3}}, "⁸⁷Sr": {"I": "9/2", "γ/2π_MHz/T": -1.851, "Q_barn": 0.305, "natural_abundance_percent": 7.0, "tests_on_radicals": {"with s-like spin": {"all_electron_a_in_HSE06_MHz": -405, "VASP's_error_percent": {"HSE06": -2, "r²SCAN": 24, "PBEsol": -1}}, "VASP's_error_in_b_in_HSE06_percent": 8}}, "¹⁷O": {"I": "5/2", "γ/2π_MHz/T": -5.774, "Q_barn": -0.0256, "natural_abundance_percent": 0.038, "tests_on_radicals": {"with s-like spin": {"all_electron_a_in_HSE06_MHz": -275, "VASP's_error_percent": {"HSE06": 3, "r²SCAN": 15, "PBEsol": 6}}, "with pure p spin": {"all_electron_a_in_HSE06_MHz": -58.8, "VASP's_error_percent": {"HSE06": 5, "r²SCAN": 69, "PBEsol": 19}}, "VASP's_error_in_b_in_HSE06_percent": 2}}, "¹⁷⁷Hf": {"I": "7/2", "γ/2π_MHz/T": 1.728, "Q_barn": 3.37, "natural_abundance_percent": 18.6, "tests_on_radicals": {"with pure d spin": "none", "with s-like spin": {"all_electron_a_in_HSE06_MHz": 511, "VASP's_error_percent": {"HSE06": 10, "r²SCAN": 10, "PBEsol": 12}}, "VASP's_error_in_b_in_HSE06_percent": -7}}}, "about_the_shells": "No symmetry was imposed on the runs. The approximate point group has those of the crystal's operations that keep the nearby atoms within 0.07 Å (0.2 Å in a flexible network, if its bonds match), and the main spins and their couplings within 15%, in HSE06 or on a mesh if one was run. Spins and tensors are averaged over it, since the supercell and its k-point often have less symmetry than the defect. Where they split like nuclei by more than that, the group found is too low. A shell is the nuclei of one element that lie about as far from the defect's middle and whose principal values match within about 5% of the largest, by symmetry or by chance. Its values are their mean, and its place, neighbours and axis are those of one of them. Only the defect's own atoms, those with the most spin and the most strongly coupled are given, and none that lies nearly as close to the defect's image in the next cell. The values are for one frozen structure, whose spin can be gathered on fewer atoms than ESR finds. A real centre that hops or tunnels between like distortions shows their average, and one on another of the host's sites may differ.", "approximate_point_group": "C1", "shells": [{"nucleus": "¹³C", "count": 1, "role": "the defect's own and the one with the most spin in HSE06", "place_Å": "0.35 -0.34 1.34", "neighbours": "1 O at 1.47 Å and 2 Hf at 2.15 to 2.25 Å", "spin_on_each_atom": {"HSE06": 0.72, "DD-PBE0": 0.716, "r²SCAN": 0.713, "PBEsol": 0.657}, "spin_in_its_sphere_in_HSE06": {"s": 0.023, "p": 0.345}, "isotropic_a_MHz": {"HSE06": 76.4, "DD-PBE0": 74.5, "r²SCAN": 145, "PBEsol": 58.3}, "core's_part_of_a_in_HSE06_MHz": -72.8, "axial_b_MHz": {"HSE06": 64.3, "DD-PBE0": 64.0, "r²SCAN": 66.2, "PBEsol": 58.0}, "principal_values_in_HSE06_MHz": [205, 15.1, 9.0], "axis_of_b_in_HSE06": "-0.60 0.78 0.18"}, {"nucleus": "⁸⁷Sr", "count": 1, "role": "the defect's own", "place_Å": "-0.35 0.34 -1.34", "from_the_nearest_atom_with_the_most_spin_Å": 2.86, "neighbours": "6 O at 2.27 to 2.48 Å", "spin_on_each_atom": {"HSE06": 0.003, "DD-PBE0": 0.003, "r²SCAN": 0.001, "PBEsol": 0.004}, "spin_in_its_sphere_in_HSE06": {"s": -0.001, "d": 0.001}, "isotropic_a_MHz": {"HSE06": 1.85, "DD-PBE0": 1.82, "r²SCAN": 2.85, "PBEsol": 1.41}, "axial_b_MHz": {"HSE06": -0.27, "DD-PBE0": -0.27, "r²SCAN": -0.33, "PBEsol": -0.26}, "principal_values_in_HSE06_MHz": [2.38, 1.85, 1.31], "quadrupole_coupling_eQVzz/h_MHz": {"HSE06": 70.1, "DD-PBE0": 70.1, "r²SCAN": 70.7, "PBEsol": 67.4}, "η_in_HSE06": 0.34}, {"nucleus": "¹⁷O", "count": 1, "place_Å": "0.19 -0.88 2.70", "from_the_nearest_atom_with_the_most_spin_Å": 1.47, "neighbours": "1 C at 1.47 Å and 3 Hf at 2.19 to 2.24 Å", "spin_on_each_atom": {"HSE06": 0.068, "DD-PBE0": 0.068, "r²SCAN": 0.07, "PBEsol": 0.072}, "spin_in_its_sphere_in_HSE06": {"s": 0.001, "p": 0.04}, "isotropic_a_MHz": {"HSE06": -9.59, "DD-PBE0": -9.16, "r²SCAN": -20.5, "PBEsol": -4.62}, "core's_part_of_a_in_HSE06_MHz": 7.73, "axial_b_MHz": {"HSE06": -11.2, "DD-PBE0": -11.2, "r²SCAN": -10.6, "PBEsol": -11.5}, "principal_values_in_HSE06_MHz": [-31.9, 2.51, 0.62], "axis_of_b_in_HSE06": "-0.56 0.82 0.15", "quadrupole_coupling_eQVzz/h_MHz": {"HSE06": -7.06, "DD-PBE0": -7.05, "r²SCAN": -7.14, "PBEsol": -6.65}, "η_in_HSE06": 0.42}, {"nucleus": "¹⁷⁷Hf", "count": 1, "place_Å": "1.73 -2.31 3.32", "from_the_nearest_atom_with_the_most_spin_Å": 3.11, "neighbours": "7 O at 2.04 to 2.23 Å", "spin_on_each_atom": {"HSE06": 0.009, "DD-PBE0": 0.01, "r²SCAN": 0.01, "PBEsol": 0.012}, "spin_in_its_sphere_in_HSE06": {"s": 0.001, "p": 0.001, "d": 0.008}, "isotropic_a_MHz": {"HSE06": 23.7, "DD-PBE0": 24.0, "r²SCAN": 23.9, "PBEsol": 26.6}, "axial_b_MHz": {"HSE06": 1.67, "DD-PBE0": 1.7, "r²SCAN": 1.58, "PBEsol": 1.95}, "principal_values_in_HSE06_MHz": [27.0, 22.3, 21.8], "axis_of_b_in_HSE06": "0.69 -0.69 0.21"}, {"nucleus": "¹⁷⁷Hf", "count": 1, "place_Å": "2.22 0.80 0.86", "from_the_nearest_atom_with_the_most_spin_Å": 2.25, "neighbours": "6 O at 2.02 to 2.29 Å and 1 C at 2.25 Å", "spin_on_each_atom": {"HSE06": 0.011, "DD-PBE0": 0.011, "r²SCAN": 0.009, "PBEsol": 0.017}, "spin_in_its_sphere_in_HSE06": {"s": -0.001, "d": 0.006}, "isotropic_a_MHz": {"HSE06": -23.2, "DD-PBE0": -22.7, "r²SCAN": -29.3, "PBEsol": -18.2}, "axial_b_MHz": {"HSE06": 1.07, "DD-PBE0": 1.09, "r²SCAN": 0.96, "PBEsol": 1.13}, "principal_values_in_HSE06_MHz": [-25.0, -23.6, -21.1], "axis_of_b_in_HSE06": "0.12 0.90 0.42"}, {"nucleus": "¹⁷O", "count": 1, "place_Å": "0.97 2.33 1.48", "from_the_nearest_atom_with_the_most_spin_Å": 2.75, "neighbours": "3 Hf at 2.06 to 2.09 Å", "spin_on_each_atom": {"HSE06": 0.031, "DD-PBE0": 0.031, "r²SCAN": 0.032, "PBEsol": 0.036}, "spin_in_its_sphere_in_HSE06": {"s": 0.002, "p": 0.022}, "isotropic_a_MHz": {"HSE06": -14.2, "DD-PBE0": -14.0, "r²SCAN": -15.8, "PBEsol": -12.4}, "core's_part_of_a_in_HSE06_MHz": 3.68, "axial_b_MHz": {"HSE06": -4.76, "DD-PBE0": -4.81, "r²SCAN": -5.12, "PBEsol": -5.29}, "principal_values_in_HSE06_MHz": [-23.7, -9.51, -9.42], "axis_of_b_in_HSE06": "0.47 0.88 -0.07", "quadrupole_coupling_eQVzz/h_MHz": {"HSE06": 1.05, "DD-PBE0": 1.0, "r²SCAN": 0.83, "PBEsol": 0.72}, "η_in_HSE06": 0.89}, {"nucleus": "¹⁷O", "count": 1, "place_Å": "0.88 -2.99 1.49", "from_the_nearest_atom_with_the_most_spin_Å": 2.71, "neighbours": "3 Hf at 2.04 to 2.15 Å", "spin_on_each_atom": {"HSE06": 0.034, "DD-PBE0": 0.034, "r²SCAN": 0.035, "PBEsol": 0.038}, "spin_in_its_sphere_in_HSE06": {"s": 0.001, "p": 0.02}, "isotropic_a_MHz": {"HSE06": -10.4, "DD-PBE0": -10.2, "r²SCAN": -12.8, "PBEsol": -8.41}, "core's_part_of_a_in_HSE06_MHz": 3.32, "axial_b_MHz": {"HSE06": -4.33, "DD-PBE0": -4.37, "r²SCAN": -4.67, "PBEsol": -4.72}, "principal_values_in_HSE06_MHz": [-19.1, -6.25, -5.89], "axis_of_b_in_HSE06": "0.29 0.84 -0.46", "quadrupole_coupling_eQVzz/h_MHz": {"HSE06": 0.75, "DD-PBE0": 0.71, "r²SCAN": 0.57, "PBEsol": 0.51}, "η_in_HSE06": 0.99}, {"nucleus": "¹⁷⁷Hf", "count": 1, "place_Å": "-1.27 0.35 3.82", "from_the_nearest_atom_with_the_most_spin_Å": 3.04, "neighbours": "7 O at 2.05 to 2.21 Å", "spin_on_each_atom": {"HSE06": 0.009, "DD-PBE0": 0.009, "r²SCAN": 0.009, "PBEsol": 0.012}, "spin_in_its_sphere_in_HSE06": {"d": 0.007}, "isotropic_a_MHz": {"HSE06": 8.37, "DD-PBE0": 8.7, "r²SCAN": 8.21, "PBEsol": 12.0}, "axial_b_MHz": {"HSE06": 0.87, "DD-PBE0": 0.89, "r²SCAN": 0.85, "PBEsol": 0.97}, "principal_values_in_HSE06_MHz": [10.1, 7.66, 7.35], "axis_of_b_in_HSE06": "-0.32 0.95 0.00"}], "agreement_between_methods": {"about": "Each is against HSE06. The overlap is 1 − Σ|s − s′|/Σ(|s| + |s′|) over all atoms, and is 1 where their spins are the same. The counts and the mean are over the shells above that have a principal value of 5 MHz or more in HSE06, and the mean is of the changes' sizes, in the principal value whose axis lies nearest to that of HSE06's largest. DD-PBE0 has nearly HSE06's share of exact exchange in this host, so their agreement is little test.", "DD-PBE0": {"overlap_of_the_atoms'_spins": 1.0, "shells_with_the_same_sign_of_a": "7 of 7", "same_strongest_shell": true, "mean_change_in_the_largest_principal_value_percent": 1}, "r²SCAN": {"overlap_of_the_atoms'_spins": 0.99, "shells_with_the_same_sign_of_a": "7 of 7", "same_strongest_shell": true, "mean_change_in_the_largest_principal_value_percent": 17}, "PBEsol": {"overlap_of_the_atoms'_spins": 0.94, "shells_with_the_same_sign_of_a": "7 of 7", "same_strongest_shell": true, "mean_change_in_the_largest_principal_value_percent": 16}}, "host_crystal": {"space_group": "P2_1/c", "primitive_cell_Å": ["5.1136 0.0000 -0.0068", "0.0000 5.1816 0.0000", "-0.8647 0.0000 5.2237"], "supercell_matrix": [[-1, 2, -1], [1, 2, 1], [2, -1, -1]], "nearest_image_Å": 12.4}, "run_times": ["a rough start in PBEsol or PBEsol+U, an HSE06 relaxation, and the couplings in HSE06 and then in the three other methods, in VASP (144 atoms): 5,014 s on 16 vCPUs (Intel Xeon)."]}